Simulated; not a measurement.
{"formula": "RbTl2MoF6", "space_group": "P2_1/c", "property": "refractive index and optical absorption", "method": {"name": "r²SCAN+U by independent particles, moved to HSE06's gap, without excitons, local fields, phonons or spin–orbit coupling", "program": "dft", "known_error": "We have no test on magnets, and in our tests on 54 other crystals with direct gaps over 1.2 eV, it missed the refractive index measured below the gap by 3% on average."}, "notes": ["In a magnet one shift for all transitions is crude, and those within an ion's own shell, which colour many such crystals, are missing. With Tl, spin–orbit coupling could lower the edge by anything from almost nothing to about 1.2 eV, and no value from this spectrum is corrected for that. If p, d or f levels of Tl form a band edge, spin–orbit coupling mixes them, which can brighten a weak or forbidden transition, though not one that parity forbids, and can shrink the spread between polarisations.", "Spin–orbit coupling, which is left out, may change the gap and this spectrum.", "The onsets share the error of HSE06's gap. In our one test on a magnet of a 4d or 5d metal HSE06's gap was about 2 eV wider than the measured one, and in 44 magnetic insulators of 3d metals it missed by 0.7 eV on average.", "The remaining notes are on the crystal's structure and ground state.", "The gap in r²SCAN+U may be too narrow, but a U on Mo or W can also open a gap in a crystal that is really a metal.", "r²SCAN+U can choose the wrong magnetic order, or give one to a crystal that really has none."], "caution": "The crystal's structure or ground state is in some doubt; see the notes after the results.", "structure": {"cell": {"a": 6.123, "b": 6.944, "c": 11.09, "beta": 123.69}, "sites": [["Rb", "2a", 0, 0, 0], ["Tl", "4e", 0.222, 0.0425, 0.7336], ["Mo", "2d", 0.5, 0, 0.5], ["F", "4e", 0.1987, 0.1513, 0.4908], ["F", "4e", 0.2471, 0.7333, 0.925], ["F", "4e", 0.3656, 0.0748, 0.2889]], "relaxed_in": "r²SCAN+U (U = 2.7 eV on Mo)", "starting_structure": "a calculated one from the Alexandria database"}, "values": {"refractive_index_at_long_wavelengths": 1.73, "electronic_permittivity": 2.98, "refractive_index_at_589_nm": 1.76, "refractive_index_at_589_nm_by_polarisation": {"along b": 1.75, "at 13° from c": 1.76, "at 21° from a": 1.77}, "birefringence_at_long_wavelengths": 0.02, "birefringence_at_589_nm": 0.022, "abbe_number": 27, "onset_of_direct_absorption_at_1_per_μm_eV": 3.81, "onset_above_band_gap_eV": 0.76, "onset_of_direct_absorption_at_10_per_μm_eV": 5.27, "direct_absorption_at_589_nm_per_μm": 0, "efficiency_of_an_ideal_solar_cell_0.5_μm_thick_by_direct_absorption_percent": 0.7}, "ground_state": {"method": "r²SCAN+U", "program": "dft", "energy_above_hull_meV_per_atom": 0, "magnetic_order": "ferromagnetic", "kind_of_order_is_decided_in_this_method": false}, "notes_on_the_results": {"notes": ["Every transition is moved down by 0.03 eV, which makes the least direct gap 3.09 eV, as in HSE06. The band gap in HSE06 is 3.06 eV, and without phonons nothing is absorbed between the two.", "The transition across r²SCAN+U's least direct gap, at Γ, is forbidden or nearly so: its Kane energy 2|p|²/m is under 0.01 eV. The first transition at that point whose mean Kane energy is 1 eV or more lies 1.98 eV higher.", "Direct absorption that is under 1 per μm, but can still matter in a thick piece, begins at the least direct gap of 3.09 eV.", "Some polarisation reaches 1 per μm at 3.75 eV, and at 3.92 eV all of them do, a spread of 0.17 eV. The first polarisation lies at 13° from c and the last along b, 90° apart.", "Up to 10 eV, the mean ε₂, smoothed by 0.1 eV, has peaks of 3.4 at 6.2 eV, 3.3 at 7.8 eV, 3.1 at 8.6 eV and 2.4 at 9.7 eV.", "Sunlight (AM1.5G) offers 1.6 mA/cm² above the band gap of 3.06 eV, of which a film 500 nm thick on a mirror, with no reflection at its front, absorbs 0.3. With only the radiative loss of a perfect absorber with that gap, a film's efficiency would be 0.7%.", "The remaining notes are on the crystal's structure and ground state.", "The magnetic order is undecided, since the lowest states are too close to rank with confidence.", "The gap depends on the order: in r²SCAN+U and on the same k-points, another state, with opposed spins and no net moment, has a gap that is 0.07 eV wider."]}, "run_times": {"this_property": ["HSE06 single point with band energies (20 atoms, 18 k-points, bands at 6 k-points, spin-polarised): 56 s on 16 vCPUs (Intel Xeon).", "PBEsol+U single point (20 atoms, 8 k-points, spin-polarised): 15 s on 4 vCPUs (Intel Xeon).", "HSE06 single point (20 atoms, 18 k-points, spin-polarised): 46 s on 16 vCPUs (Intel Xeon).", "r²SCAN+U single point with independent-particle optics (20 atoms, 96 k-points, 24-point k-mesh for the optics, 180 bands, k·p interpolation between the k-points, spin-polarised): 51 s on 16 vCPUs (Intel Xeon).", "r²SCAN+U single point with independent-particle optics (20 atoms, 96 k-points, 1 k-point for the optics, 46 empty bands, spin-polarised): 64 s on 16 vCPUs (Intel Xeon).", "Together these used 59 vCPU-minutes."]}}